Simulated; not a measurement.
{"formula": "Ag2InSe3", "space_group": "Fdd2", "property": "relaxed structure and formation energy", "method": {"name": "r²SCAN+rVV10", "program": "dft", "known_error": "On compounds with a large volume per atom in our tests, it missed measured formation enthalpies by 0.06 eV per atom and volumes by 1.7% on average. Its competing phases and elements may have used any of our builds. Put on one zero, their energies agreed within 0.13 meV per atom in nine of ten, but about one magnetic run in fifty ended in another state."}, "notes": ["A learned potential took the relaxation's first steps, and DFT finished it. No distortion of lower symmetry was looked for, except any that an order of spins or orbitals brings, so the crystal may be unstable against one.", "The hull is built from a list of measured and predicted phases of these elements, in the same method. Most of those were relaxed by a learned potential and then loosely by DFT, which in a few left the potential's cell as it was.", "In our tests the cohesive energies of 22 transition metals missed by 0.4 eV per atom on average, and a compound carries its elements' errors in proportion.", "The states at the Fermi level are averaged over about 0.1 eV.", "A label such as Ag1 counts that element's sites, in the structure's order.", "The formation energy is relative to fcc Ag, fcc In and trigonal Se.", "Our list of phases has no other structure of this formula, so none was compared."], "structure": {"cell": {"a": 8.464, "b": 25.432, "c": 11.949}, "sites": [["Ag", "8a", 0, 0, 0], ["Ag", "8a", 0, 0, 0.4973], ["Ag", "16b", 0.0029, 0.1667, 0.4935], ["In", "16b", 0.0112, 0.3325, 0.4964], ["Se", "16b", 0.0013, 0.2503, 0.8716], ["Se", "16b", 0.005, 0.4163, 0.3693], ["Se", "16b", 0.0074, 0.4172, 0.8742]], "relaxed_in": "r²SCAN+rVV10", "before_relaxation": {"source": "a calculated one from the Alexandria database", "space_group": "Fdd2", "cell": {"a": 8.592, "b": 25.789, "c": 12.18}, "sites": [["Ag", "8a", 0, 0, 0], ["Ag", "8a", 0, 0, 0.4978], ["Ag", "16b", 0.0039, 0.1664, 0.4937], ["In", "16b", 0.0103, 0.3324, 0.4962], ["Se", "16b", 0.001, 0.2506, 0.8715], ["Se", "16b", 0.0039, 0.4164, 0.3691], ["Se", "16b", 0.0064, 0.4174, 0.8739]]}}, "values": {"formation_energy_eV_per_atom": -0.297, "energy_above_hull_meV_per_atom": 70, "cohesive_energy_eV_per_atom": 3.15, "band_gap_eV": 0.0, "states_at_fermi_level_per_eV_per_atom": 0.46, "unenhanced_sommerfeld_coefficient_mJ_per_K2_per_mol_of_atoms": 1.09, "density_g_per_cm3": 5.86, "volume_Å3_per_atom": 26.79, "magnetic_order": "none", "dimensions_of_bonding": 3, "is_polar": true, "nearest_neighbours_Å": {"Ag–Se": 2.56, "In–Se": 2.58}, "neighbours": {"Ag1 and Ag3": "4 Se at 2.56 to 2.65 Å [AgSe₄ tetrahedron]", "Ag2": "4 Se (2 at 2.57 and 2 at 2.58 Å) [AgSe₄ tetrahedron]", "In": "4 Se (2 at 2.58 and 2 at 2.62 Å) [InSe₄ tetrahedron]", "Se1 and Se3": "3 Ag at 2.56 to 2.58 Å and 1 In at 2.58 Å", "Se2": "2 In at 2.62 Å and 2 Ag at 2.64 and 2.65 Å"}, "lowest_mixture_of_other_formulas": [{"formula": "AgInSe2", "space_group": "I-42d", "share_of_atoms": 0.667, "formation_energy_eV_per_atom": -0.499, "structure_is_from": "the Materials Project"}, {"formula": "AgSe2", "space_group": "Pa-3", "share_of_atoms": 0.167, "formation_energy_eV_per_atom": -0.088, "structure_is_by_analogy": true}, {"formula": "Ag2Se", "space_group": "P2_12_12_1", "share_of_atoms": 0.167, "formation_energy_eV_per_atom": -0.125, "structure_is_from": "the Materials Project"}], "energy_above_that_mixture_meV_per_atom": 70}, "notes_on_the_results": {"notes": ["Through its 4 Se, Ag1 shares corners with 6 Ag (Ag–Se–Ag 108 to 110°) and 6 In. Through its 4 Se, Ag2 shares corners with 8 Ag (Ag–Se–Ag 110 to 112°) and 4 In. Through its 4 Se, Ag3 shares corners with 7 Ag (Ag–Se–Ag 108 to 112°) and 5 In. Through its 4 Se, In shares corners with 10 Ag and 2 In (In–Se–In 109°).", "The relaxed crystal is itself among the listed phases, one from Alexandria.", "No lower state came from starting with parallel or opposed spins."]}, "run_times": {"relaxation_and_ground_state": ["The learned potential PET-MAD, first guess at the structure, which DFT may not use (24 atoms): 11 s on 4 vCPUs (Intel Xeon).", "r²SCAN+rVV10 single point, 9 runs (24 atoms): from 50 s (15 k-points, spin-polarised) to 2.4 min (48 k-points, spin-polarised, light settings) on 4 vCPUs, summing to 15 min.", "r²SCAN+rVV10 single point, 4 runs (24 atoms, 48 k-points, spin-polarised, light settings): 26 to 39 s each on 16 vCPUs (AMD EPYC), summing to 2.0 min.", "r²SCAN+rVV10 single point, 2 runs (spin-polarised, light settings): 4 s (24 atoms, 48 k-points) and 5 s (48 atoms, 24 k-points) on one H100 GPU.", "r²SCAN+rVV10 relaxation (24 atoms, 75 k-points, 5 steps): 42 s on 16 vCPUs (AMD EPYC).", "r²SCAN+rVV10 single point with band energies (24 atoms, 96 k-points, bands at 88 k-points): 64 s on 16 vCPUs (AMD EPYC).", "Together these used 2.0 vCPU-hours and 9 s of an H100."]}}